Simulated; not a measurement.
{"formula": "SrMgAl2", "space_group": "Cmcm", "property": "electric field gradients and quadrupole couplings", "method": {"name": "r²SCAN", "program": "dft", "known_error": "In our tests on 74 crystals, 83 quadrupole couplings of various elements lay typically 10% from the measured ones, and within 25% four times in five, though small ones can be far off."}, "notes": ["The gradients are for atoms at rest. Vzz is the tensor's principal value of largest size. A coupling is the size of eQVzz/h, for the isotope's tabulated quadrupole moment Q (Stone, IAEA, INDC(NDS)-0833, 2021)."], "caution": "Some of these results are doubtful; see the notes after them.", "values": {"sites": {"Sr": {"Vzz_1e21_V_per_m2": 2.13, "asymmetry": 0.3, "isotope": "87Sr", "quadrupole_coupling_size_MHz": 15.7, "highest_NQR_line_MHz": 2.6}, "Mg": {"Vzz_1e21_V_per_m2": -0.06, "asymmetry": 0.79, "isotope": "25Mg", "quadrupole_coupling_size_MHz": 0.276, "highest_NQR_line_MHz": 0.076}, "Al": {"Vzz_1e21_V_per_m2": -1.14, "asymmetry": 0.31, "Vzz_axis": "at 24° to its shortest bond (to Al)", "isotope": "27Al", "quadrupole_coupling_size_MHz": 4.06, "highest_NQR_line_MHz": 1.2}}}, "structure": {"cell": {"a": 5.019, "b": 11.276, "c": 7.071}, "sites": [["Sr", "4c", 0, 0.1006, 0.25], ["Mg", "4c", 0, 0.7964, 0.25], ["Al", "8f", 0, 0.3885, 0.0622]], "relaxed_in": "r²SCAN", "starting_structure": "a calculated one from the Alexandria database"}, "ground_state": {"method": "r²SCAN", "program": "dft", "energy_above_hull_meV_per_atom": 74, "magnetic_order": "none"}, "notes_on_the_results": {"notes": ["By Löwdin's projections, Al's p orbital along the axis of Vzz holds 0.81 electrons, and the two across it 0.87 each on average. These counts move charge from anions to cations, so they compare only between sites with like neighbours, and to about 0.03 electron. In our tests an imbalance of under 0.2 electron followed the gradient poorly.", "At Sr and Mg, a coarser mesh of k-points may change the gradient by up to a quarter, or by 0.04 × 10²¹ V/m² where it is small."]}, "run_times": {"this_property": ["r²SCAN single point with electric field gradients, 2 runs (8 atoms): 9 s (1,120 k-points) and 15 s (2,160 k-points) on 16 vCPUs (AMD EPYC).", "r²SCAN single point (8 atoms, 480 k-points): 18 s on 4 vCPUs (AMD EPYC).", "Together these used 7.6 vCPU-minutes."]}}